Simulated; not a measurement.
{"formula": "Nb3InBi5", "space_group": "P6/mmm", "property": "relaxed structure and formation energy", "method": {"name": "r²SCAN+rVV10", "program": "dft", "known_error": "On layered crystals in our tests, it missed measured formation enthalpies by 0.08 eV per atom and volumes by 1.9% on average. Its competing phases and elements may have used any of our builds. Put on one zero, their energies agreed within 0.13 meV per atom in nine of ten, but about one magnetic run in fifty ended in another state."}, "notes": ["A learned potential took the relaxation's first steps, and DFT finished it. No distortion of lower symmetry was looked for, except any that an order of spins or orbitals brings, so the crystal may be unstable against one.", "The hull is built from a list of measured and predicted phases of these elements, in the same method. Most of those were relaxed by a learned potential and then loosely by DFT, which in a few left the potential's cell as it was.", "In our tests the cohesive energies of 22 transition metals missed by 0.4 eV per atom on average, and a compound carries its elements' errors in proportion.", "Without spin–orbit coupling, which lowers free atoms of Tl, Pb, Bi and Po, the cohesive energy is too high.", "The states at the Fermi level are averaged over about 0.1 eV.", "A label such as Bi1 counts that element's sites, in the structure's order.", "The formation energy is relative to bcc Nb, fcc In and rhombohedral Bi.", "Our list of phases has no other structure of this formula, so none was compared."], "structure": {"cell": {"a": 5.797, "c": 8.863}, "sites": [["Nb", "3f", 0.5, 0, 0], ["In", "1b", 0, 0, 0.5], ["Bi", "1a", 0, 0, 0], ["Bi", "4h", "1/3", "2/3", 0.2826]], "relaxed_in": "r²SCAN+rVV10", "before_relaxation": {"source": "a calculated one from the Open Quantum Materials Database", "space_group": "P6/mmm", "cell": {"a": 5.811, "c": 8.799}, "sites": [["Nb", "3f", 0.5, 0, 0], ["In", "1b", 0, 0, 0.5], ["Bi", "1a", 0, 0, 0], ["Bi", "4h", "1/3", "2/3", 0.2876]]}}, "values": {"formation_energy_eV_per_atom": 0.041, "energy_above_hull_meV_per_atom": 99, "cohesive_energy_eV_per_atom": 3.92, "band_gap_eV": 0.0, "states_at_fermi_level_per_eV_per_atom": 0.6, "unenhanced_sommerfeld_coefficient_mJ_per_K2_per_mol_of_atoms": 1.42, "density_g_per_cm3": 9.26, "volume_Å3_per_atom": 28.66, "magnetic_order": "none", "formation_energy_with_spin_orbit_eV_per_atom": 0.069, "band_gap_with_spin_orbit_eV": 0.0, "states_at_fermi_level_with_spin_orbit_per_eV_per_atom": 0.56, "dimensions_of_bonding": 2, "is_polar": false, "nearest_neighbours_Å": {"Nb–Bi": 2.9, "Nb–Nb": 2.9, "In–Bi": 3.86}, "neighbours": {"Nb": "4 Nb at 2.90 Å and 6 Bi (2 at 2.90 and 4 at 3.01 Å)", "In": "12 Bi at 3.86 Å", "Bi1": "6 Nb at 2.90 Å", "Bi2": "3 Nb at 3.01 Å and 3 Bi at 3.35 Å"}, "lowest_mixture_of_other_formulas": [{"formula": "Nb3Bi2", "space_group": "I4/mmm", "share_of_atoms": 0.481, "formation_energy_eV_per_atom": -0.073, "structure_is_from": "our own calculations"}, {"formula": "Bi", "share_of_atoms": 0.363}, {"formula": "Nb2In5", "space_group": "P4/mbm", "share_of_atoms": 0.156, "formation_energy_eV_per_atom": -0.149, "structure_is_by_analogy": true}], "energy_above_that_mixture_meV_per_atom": 99}, "notes_on_the_results": {"notes": ["The values with spin–orbit coupling rest on a further run, with no atom moved. All the others leave it out. In our tests on four compounds of Pb, formation energies lay 0.12 eV per atom below measured enthalpies on average without the coupling, and 0.03 below with it. The coupling's change in the states at the Fermi level is only rough, above all near a band's edge, since its tetrahedra aren't corrected for the bands' curvature.", "The strongest bonds, judged by their lengths, form layers and single In atoms, and the shortest contact between those is Bi–Bi at 3.85 Å. That joins two of one kind of part, and not parts of different kinds.", "No lower state came from starting with parallel or opposed spins. The first, coarse run had moments, which died in the relaxation."]}, "run_times": {"relaxation_and_ground_state": ["The learned potential PET-MAD, first guess at the structure, which DFT may not use (9 atoms): 12 s on 4 vCPUs (Intel Xeon).", "r²SCAN+rVV10 single point, 5 runs (9 atoms): from 9 s (144 k-points, light settings) to 18 s (144 k-points, spin-polarised, light settings) on 4 vCPUs (AMD EPYC), summing to 65 s.", "r²SCAN+rVV10 single point, 4 runs (spin-polarised, light settings): from 9 s (9 atoms, 144 k-points) to 14 s (18 atoms, 72 k-points) on 16 vCPUs (AMD EPYC), summing to 44 s.", "r²SCAN+rVV10 relaxation, 3 runs (9 atoms): from 10 s (486 k-points, 3 steps) to 16 s (245 k-points, spin-polarised, 6 steps) on 16 vCPUs (AMD EPYC), summing to 41 s.", "r²SCAN+rVV10 single point with band energies (9 atoms, 245 k-points, bands at 95 k-points): 10 s on 16 vCPUs (AMD EPYC).", "r²SCAN+rVV10 single point with density of states (9 atoms, 100 k-points, 800-point k-mesh for the density of states): 9 s on 16 vCPUs (AMD EPYC).", "r²SCAN+rVV10+SOC single point with density of states (9 atoms, 100 k-points, 800-point k-mesh for the density of states): 18 s on 16 vCPUs (AMD EPYC).", "Together these used 38 vCPU-minutes."]}}